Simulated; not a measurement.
{"formula": "Ba5V5O14", "space_group": "C2/m", "property": "band gap and magnetic moments under pressure", "method": {"name": "r²SCAN+U (U = 1 eV on V), from cells of slightly less and more volume with the shape and atoms relaxed, at 0 K", "program": "dft", "known_error": "In our tests of r²SCAN on nine mostly stiff crystals without moments, the gap's dE/d ln V was on average 1.0 eV from the measured one and its dE/dP 7 meV per GPa, though a soft crystal's error per GPa can be many times that, and those tests say nothing of a magnet's slopes."}, "notes": ["The remaining notes are on the crystal's structure and ground state.", "In our tests on oxides, the gap in r²SCAN with a U missed measured ones by 0.5 eV on average, and was about as often too wide as too narrow.", "r²SCAN+U can choose the wrong magnetic order, or give one to a crystal that really has none.", "With a U, an order of the d orbitals can distort a crystal far more than it really does."], "caution": "Some of these results are doubtful; see the notes after them.", "structure": {"cell": {"a": 10.06, "b": 5.773, "c": 12.056, "beta": 90.17}, "sites": [["Ba", "2a", 0, 0, 0], ["Ba", "4i", 0.3331, 0, 0.5701], ["Ba", "4i", 0.3337, 0, 0.2395], ["V", "2c", 0, 0, 0.5], ["V", "4i", 0.0019, 0, 0.2873], ["V", "4i", 0.3324, 0, 0.8689], ["O", "4i", 0.1545, 0, 0.3963], ["O", "4i", 0.1696, 0, 0.816], ["O", "4i", 0.3332, 0, 0.009], ["O", "8j", 0.0761, 0.2268, 0.6016], ["O", "8j", 0.0861, 0.2554, 0.1839]], "relaxed_in": "r²SCAN+U (U = 1 eV on V)", "starting_structure": "a calculated one from the Materials Project"}, "values": {"gap_slope_with_pressure_meV_per_GPa": -29.0, "gap_slope_with_log_volume_eV": 2.83, "least_direct_gap_slope_with_log_volume_eV": null, "log_moment_slope_with_log_volume": -0.06, "hydrostatic_bulk_modulus_GPa": 97.5}, "ground_state": {"method": "r²SCAN+U", "program": "dft", "energy_above_hull_meV_per_atom": 3, "band_gap_eV": 0.37, "magnetic_order": "ferromagnetic", "kind_of_order_is_decided_in_this_method": false}, "notes_on_the_results": {"notes": ["With 1% less and more volume (steps of 0.01 in ln V), and the shape and atoms relaxed, in the same magnetic order, the pressure changes by +1.00 and −0.95 GPa, which is a bulk modulus of 97.5 GPa. Each 1% of volume changes a by 0.36%, b by 0.35% and c by 0.29%, and the angles too.", "The r²SCAN+U gap changes by −28 meV when squeezed and by +29 meV when stretched, so dE/d ln V is 2.83 eV and dE/dP is −29.0 meV per GPa.", "The least direct gap changes by −31 meV when squeezed and by +22 meV when stretched. Those make no single slope. The squeezed side alone gives a dE/d ln V of 3.07 eV and the stretched side 2.17, and neither counts as a result.", "The integral of the spin density's size, which is 0.32 μB per atom, changes by +0.05% when squeezed and by −0.07% when stretched, so d ln m/d ln V is −0.06. The net moment doesn't change.", "The remaining notes are on the crystal's structure and ground state.", "The crystal's structure is within 0.1 Å of space group P-3m1.", "The crystal's relaxation began in space group P-3m1 with 24 atoms in the primitive cell, and didn't keep that symmetry.", "The lowest calculated mixture of competing phases rests on the fitted energy of V, with which that metal's compounds are usually off by 0.1 eV for each of its atoms, and seldom by over 0.3. Alloys and other metal-rich compounds of V are left out in r²SCAN+U, and one of them might lower the mixture.", "The magnetic order is undecided, since the lowest states are too close to rank with confidence."]}, "run_times": {"this_property": ["r²SCAN+U relaxation in a fixed cell, 7 runs (24 atoms, 120 k-points, spin-polarised): from 41 s (1 step) to 21 min (8 steps) on 16 vCPUs, summing to 40 min.", "r²SCAN+U single point with band energies, 3 runs (24 atoms, 120 k-points, bands at 33 k-points, spin-polarised): 30 to 87 s each on 16 vCPUs, summing to 2.9 min.", "Together these used 12 vCPU-hours."]}}